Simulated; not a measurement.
{"formula": "LiFeSi2O6", "space_group": "P2_1/c", "property": "magnetic ordering temperature, exchange couplings and magnons", "method": {"name": "r²SCAN+U (U = 2.5 eV on Fe) fit to collinear orders' energies, with a classical Monte Carlo", "program": "The DFT code and UppASD 6.0.2", "known_error": "On oxides and fluorides with a U it was mostly too low, and came within a quarter of the measured ordering temperature for 7 of 9 in our first test but only 1 of 11 in a second, where it gave 0.1 to 2 times the measured one, and it was far too high for a ferromagnetic iodide."}, "notes": ["The couplings are from the energies of collinear orders, with the relaxed crystal held. 23 runs were made, in cells of up to 80 atoms. The k-meshes have 12 to 24 points.", "The magnons are from linear spin-wave theory without anisotropy.", "The Curie–Weiss temperature is much rougher than an ordering temperature, and can have the wrong sign where couplings compete.", "A coupling's neighbours are the number of such pairs that an atom of its first site has, on average.", "With the same couplings, quantum spins S would have mean-field and Curie–Weiss temperatures (S + 1)/S times as large as these classical ones.", "With a U the couplings and magnons may still be too strong. Classical spins order too low, which can hide that in the temperature.", "The remaining notes are on the crystal's structure and ground state.", "In our tests on oxides, the gap in r²SCAN with a U missed measured ones by 0.5 eV on average, and was about as often too wide as too narrow.", "r²SCAN+U can choose the wrong magnetic order, or give one to a crystal that really has none."], "structure": {"cell": {"a": 9.27, "b": 8.715, "c": 5.267, "beta": 102.19}, "sites": [["Li", "4e", 0.249, 0.002, 0.0143], ["Fe", "4e", 0.2502, 0.6467, 0.016], ["Si", "4e", 0.0484, 0.1612, 0.2684], ["Si", "4e", 0.4508, 0.1617, 0.7029], ["O", "4e", 0.1087, 0.2336, 0.0245], ["O", "4e", 0.1167, 0.5081, 0.8016], ["O", "4e", 0.1321, 0.6666, 0.2975], ["O", "4e", 0.3682, 0.6647, 0.733], ["O", "4e", 0.3762, 0.5014, 0.2348], ["O", "4e", 0.3957, 0.2206, 0.4042]], "relaxed_in": "r²SCAN+U (U = 2.5 eV on Fe)", "starting_structure": "a measured one from the Crystallography Open Database"}, "values": {"neel_temperature_K": 20, "mean_field_temperature_K": 27, "curie_weiss_temperature_K": -25, "model_keeps_the_order": true, "magnon_bandwidth_meV": 3.2, "fastest_magnon_speed_km_per_s": 1.9, "slowest_magnon_speed_km_per_s": 0.58, "mean_spins_with_what_they_induce_μB": {"Fe": 5.0}, "chief_couplings": [{"pair": "Fe–Fe", "distance_Å": 3.19, "neighbours": 2, "spins": "parallel", "J_meV": 0.28}, {"pair": "Fe–Fe", "distance_Å": 5.27, "neighbours": 1, "spins": "opposed", "J_meV": -1.28}, {"pair": "Fe–Fe", "distance_Å": 5.27, "neighbours": 2, "spins": "parallel", "J_meV": -0.08}, {"pair": "Fe–Fe", "distance_Å": 5.32, "neighbours": 1, "spins": "opposed", "J_meV": -1.62}, {"pair": "Fe–Fe", "distance_Å": 6.46, "neighbours": 2, "spins": "opposed", "J_meV": -0.62}, {"pair": "Fe–Fe", "distance_Å": 6.55, "neighbours": 2, "spins": "opposed", "J_meV": -1.16}, {"pair": "Fe–Fe", "distance_Å": 6.63, "neighbours": 1, "spins": "opposed", "J_meV": -0.23}, {"pair": "Fe–Fe", "distance_Å": 6.85, "neighbours": 1, "spins": "opposed", "J_meV": -0.08}, {"pair": "Fe–Fe", "distance_Å": 7.17, "neighbours": 2, "spins": "opposed", "J_meV": -0.01}, {"pair": "Fe–Fe", "distance_Å": 7.4, "neighbours": 2, "spins": "parallel", "J_meV": -0.08}]}, "measured": ["The measured magnetic order is antiferromagnetic, in a commensurate pattern, by muon-spin relaxation and heat capacity, on small single crystals, at low temperature (Baker et al., arXiv:1002.1635, 2010).", "The measured Néel temperature is 18.5 K, by muon-spin relaxation, on small single crystals (Baker et al., arXiv:1002.1635, 2010).", "A real order can be non-collinear, or repeat over a longer distance than any of the few arrangements that are calculated."], "ground_state": {"method": "r²SCAN+U", "program": "dft", "energy_above_hull_meV_per_atom": 0, "magnetic_order": "antiferromagnetic"}, "notes_on_the_results": {"notes": ["They are fitted to E = −Σ J e·e over pairs of unit vectors, so a positive J favours parallel spins. There are 11 couplings, out to 7.4 Å, which take in those of longer bonds. Of the couplings, 1 is too small to tell from none, and taken as none. The fit misses the energies by 0.01 meV per spin, where those energies span 6.8 meV per spin.", "All of one atom's couplings add up to: Fe +7.04 meV. In such a sum each counts as positive where it favours this order. In the model, parallel spins lie 6.8 meV per spin above this order, with the structure held.", "In the model this order is stable against every small turn, so no spiral, canting or other order lies lower."]}, "run_times": {"this_property": ["r²SCAN+U single point, 23 runs (spin-polarised): from 13 s (40 atoms, 24 k-points) to 27 s (80 atoms, 18 k-points) on 16 vCPUs (AMD EPYC), summing to 7.9 min.", "UppASD, classical Heisenberg Monte Carlo temperature scan with the model's ground state and spin waves (4 spins and 32 couplings per cell, supercells of some thousands of spins): 28 s on 16 vCPUs (AMD EPYC).", "Together these used 2.2 vCPU-hours."]}}